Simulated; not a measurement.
{"formula": "LaMgZnGe2", "space_group": "I-4m2", "property": "plasma frequency and Fermi velocity", "method": {"name": "r²SCAN", "program": "The DFT code and BoltzTraP2 26.3.1", "known_error": "In our tests on 28 metals, its plasma frequencies missed the measured ones by 13% in the median and were mostly too high, most of all in the magnets Fe and FeSn, at 1.7 and 2.6 times the measured."}, "notes": ["BoltzTraP2 interpolated the bands from 444 irreducible k-points. The sums over the Fermi surface are at 300 K, without spin–orbit coupling. The plasma frequency is Drude's, unscreened. All electrons are taken to have one mean free path λ, which isn't calculated. Correlations that make electrons heavier are left out."], "values": {"plasma_frequency_eV": 4.76, "rms_fermi_velocity_1e5_m_per_s": 6.75, "resistivity_times_mean_free_path_1e-16_ohm_m2": 15.7, "lowest_plasma_frequency_eV": 3.45, "highest_plasma_frequency_eV": 6.64, "resistivity_times_mean_free_path_along_best_axis_1e-16_ohm_m2": 8.66, "resistivity_times_mean_free_path_along_worst_axis_1e-16_ohm_m2": 26.3}, "structure": {"cell": {"a": 4.266, "c": 11.551}, "sites": [["La", "2a", 0, 0, 0], ["Mg", "2c", 0, 0.5, 0.25], ["Zn", "2d", 0, 0.5, 0.75], ["Ge", "4e", 0, 0, 0.3875]], "relaxed_in": "r²SCAN", "starting_structure": "a calculated one from the Alexandria database"}, "ground_state": {"method": "r²SCAN", "program": "dft", "energy_above_hull_meV_per_atom": 26, "magnetic_order": "none"}, "notes_on_the_results": {"notes": ["The plasma frequency is 3.45 eV in the ab plane and 6.64 along c, with a root mean square of 4.76. On their own k-mesh, these sums have 0.40 states per eV and atom at the Fermi level.", "The resistivity times λ is 26.3 × 10⁻¹⁶ Ω m² in the ab plane and 8.66 along c, with a harmonic mean of 15.7."]}, "run_times": {"this_property": ["r²SCAN single point with band energies, 4 runs (5 atoms, 512 k-points): from 14 s (bands at 87 k-points) to 28 s (bands at 320 k-points) on 4 vCPUs (AMD EPYC), summing to 90 s.", "r²SCAN single point with band energies (5 atoms, 512 k-points, bands at 444 k-points): 16 s on 16 vCPUs (AMD EPYC).", "BoltzTraP2, band interpolation and Boltzmann transport, 3 runs (5 atoms, 4 bands): from 10 s (87 irreducible k-points) to 12 s (444 irreducible k-points) on 4 vCPUs (AMD EPYC), summing to 33 s.", "Together these used 12 vCPU-minutes."]}}